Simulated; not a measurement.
{"material": "Ti₂Pd₃ on AlGaN₂(10-10)", "family": "contacts to nitride semiconductors", "design": {"semiconductor": "AlGaN2", "face": "(10-10)", "contact": "Ti2Pd3"}, "name": "Ti₂Pd₃ on AlGaN₂(10-10)", "semiconductor": "AlGaN2", "semiconductor_face": "(10-10)", "contact": "Ti2Pd3", "contact_structure": "relaxed from COD 1522188", "contact_space_group": "Cmcm", "spin": "none, so any magnetic order is left out", "terminating_element": null, "segregated_element": null, "method": "Periodic cells of alternating semiconductor and contact, each with two interfaces and its own orientation of the contact, which takes the strain. The learned potential PET-MAD chose each cell's endings and arrangement. Our DFT code then relaxed all but the semiconductor's middle in r²SCAN (PAW, 480 eV). A barrier joins r²SCAN's Fermi level to the bulk's HSE06 band edges through the electrostatic potential in that middle, with spin–orbit coupling in the valence edge. It is the named face's, and the interface energy is the mean of that face's and the opposite one's. The interface energy is against the bulk semiconductor and the strained contact, whose strain energy is the learned potential's, at the chemical potentials given, which are in the middle of any range that is left free, and against the pure element for any added atoms. That with no reservoir has each cell at the potentials that favour it least, of those that the two crystals allow with the difference between the two mixed elements held as given. A relaxation has settled once its forces are under 0.12 eV/Å and the next step promises under 0.03 eV, or once they are under 0.35 eV/Å and two steps have gained under 0.03 eV.", "check_against_measurements": {"summary": "This method failed its comparison with measurements on such contacts. Against published electron barriers of 13 contacts on GaN and AlN, it was 1.16 eV off (root mean square), though studies of n-type and p-type layers differ by more than that among themselves. Within one study, the difference between two contacts was 1.00 eV off, which is worse than the 0.42 eV of predicting none. AlGaN₂, BN, most compounds and interface energies are unchecked. That comparison came before the search was made to favour stoichiometric faces, and a rerun of most of its cases was still worse than predicting none. The calculated gaps of GaN and AlN are 3.15 and 5.61 eV, against a measured 3.43 (Liu et al., MRS Proceedings) and 6.02 (Physical Review B 82, 075208, 2010). So these values are this method's, and aren't known to be a real contact's.", "properties": {}}, "notes": ["with one cell, the barrier is that of the arrangement found, and another search could give a different one", "this face is nonpolar, but the ordered crystal's two sides differ, so the barrier is one side's, and is rough, as the potential's slope in the semiconductor's middle is followed in a straight line to the face", "every interface is clean and at 0 K; the search lets the outer 3 to 4 Å of each crystal mix, which for a reactive metal can take up most or all of the contact, as that may be only 11 Å thick", "the search is short and can miss the lowest arrangement, and the barriers have no image lowering or band bending", "the k-mesh is shifted to leave out the zone's centre, so states at a band's very edge aren't sampled; a negative barrier means that the Fermi level lies in the band, and its size is rough", "VASP supplied the band edges' small steps from the k-mesh to the true extrema, and the spin–orbit shift", "the two mixed elements' chemical potentials differ as the energies of formation of AlN and GaN do, or as nearly as the contact allows", "in choosing the cells, any more or less N than a stoichiometric face has was priced at whichever end of the semiconductor's range of chemical potentials favours it least", "AlGaN₂ is an ordered crystal, which stands for the alloy with equal parts"], "electron_barrier_eV": 1.15, "hole_barrier_eV": 3.03, "hse06_band_gap_eV": 4.18, "interface_energy_J_per_m2": 0.42, "interface_energy_with_no_reservoir_J_per_m2": 1.16, "values_are": "means over the cells", "cells_without_a_result": 0, "barrier_standard_error_eV": 0.27, "barrier_standard_error_is": "from the 0.27 eV by which such a contact's cells usually scatter", "chemical_potentials_against_the_elements_eV": {"Al": -2.6, "Ga": -0.65, "N": -0.65, "Ti": -0.79, "Pd": -0.52}, "cells": [{"contact_face": "(100)", "contact_strains_percent": [3.6, -4.3], "area_angstrom2": 64.1, "formula": "Al36Ga37N76Pd30Ti25", "electron_barrier_eV": 1.15, "hole_barrier_eV": 3.03, "interface_energy_J_per_m2": 0.42, "rough_electron_barrier_at_the_opposite_face_eV": 1.56, "k_mesh": [4, 4, 1], "largest_force_eV_per_angstrom": 0.098, "relaxation_settled": true, "thickest_mixed_layer_angstrom": 0.2, "contact_atoms": 55, "contact_atoms_over_3.6_angstrom_from_the_semiconductors": 30, "structure_from_the_learned_potential": {"lattice_angstrom": [[-6.291, 0.0, 0.0], [-3.145, -10.195, 0.0], [-3.141, -3.507, 39.316]], "species": ["Pd", "Pd", "Pd", "Pd", "Pd", "Pd", "Pd", "Pd", "Pd", "Pd", "Ti", "Ti", "Pd", "Pd", "Ti", "Ti", "Ti", "Ti", "Ga", "Ga", "Ga", "Ga", "N", "N", "N", "N", "N", "N", "N", "N", "Al", "Al", "Al", "Al", "Ga", "Ga", "Ga", "Ga", "N", "N", "N", "N", "N", "N", "N", "N", "Al", "Al", "Al", "Al", "N", "N", "N", "N", "Ga", "Ga", "Ga", "Ga", "Al", "N", "Al", "N", "Al", "N", "Al", "N", "Ga", "N", "Ga", "N", "Ga", "N", "Ga", "N", "Al", "N", "Al", "N", "Al", "N", "Al", "N", "Ga", "N", "Ga", "N", "Ga", "N", "Ga", "N", "Al", "N", "Al", "N", "Al", "N", "Al", "N", "Ga", "N", "Ga", "N", "Ga", "N", "Ga", "N", "Al", "N", "Al", "N", "Al", "N", "Al", "N", "Ga", "N", "Ga", "N", "Ga", "N", "Ga", "N", "Al", "N", "Al", "N", "Al", "N", "Al", "N", "Ga", "N", "Ga", "N", "Ga", "N", "Ga", "N", "Al", "Al", "Al", "Al", "N", "N", "N", "N", "N", "N", "Ga", "Ga", "N", "N", "Ga", "Ga", "Al", "Al", "N", "N", "Al", "Al", "N", "N", "N", "N", "N", "N", "Ti", "Ga", "Ti", "Ti", "Ti", "Ti", "Ti", "Ti", "Pd", "Pd", "Pd", "Pd", "Pd", "Pd", "Pd", "Pd", "Pd", "Pd", "Pd", "Pd", "Ti", "Ti", "Ti", "Ti", "Ti", "Ti", "Pd", "Pd", "Pd", "Pd", "Pd", "Pd", "Ti", "Ti", "Ti", "Ti", "Ti", "Ti"], "cartesian_positions_angstrom": [[-7.81, -7.104, -17.944], [-4.757, -7.213, -17.945], [-4.732, -0.632, -17.79], [-4.702, -3.492, -17.798], [-1.56, -0.56, -17.762], [-1.591, -3.568, -17.778], [-3.185, -5.324, -16.305], [-6.249, -5.295, -16.305], [-3.104, -8.972, -16.293], [-6.337, -9.004, -16.291], [-4.73, -7.168, -15.404], [-7.859, -7.121, -15.397], [-1.576, -1.999, -15.268], [-4.72, -2.0, -15.258], [-1.569, -4.462, -14.234], [-4.716, -4.47, -14.217], [-4.722, -9.842, -14.188], [-7.866, -9.844, -14.177], [-3.142, -2.313, -13.282], [-6.294, -2.312, -13.283], [-3.145, -7.56, -13.271], [-6.29, -7.56, -13.266], [-3.139, -4.384, -13.088], [-6.292, -4.384, -13.087], [-3.151, -9.705, -13.059], [-6.291, -9.704, -13.057], [-3.146, -6.984, -11.4], [-6.291, -6.983, -11.397], [-3.146, -1.883, -11.387], [-6.293, -1.883, -11.387], [-3.143, -5.087, -11.319], [-6.291, -5.087, -11.318], [-6.291, -0.003, -11.252], [-3.144, -0.003, -11.251], [-4.719, -2.567, -10.465], [-4.718, -7.646, -10.462], [-7.865, -7.647, -10.463], [-1.574, -2.567, -10.464], [-4.717, -4.524, -10.432], [-1.572, -4.524, -10.431], [-7.864, -9.609, -10.4], [-4.718, -9.609, -10.399], [-4.719, -1.892, -8.654], [-1.573, -1.892, -8.653], [-7.864, -6.987, -8.649], [-4.718, -6.987, -8.649], [-7.863, -5.095, -8.605], [-4.718, -5.094, -8.605], [-4.718, 0.005, -8.585], [-1.572, 0.005, -8.585], [-6.291, -4.517, -7.716], [-3.146, -4.517, -7.716], [-3.146, -9.615, -7.703], [-6.291, -9.615, -7.703], [-6.291, -7.649, -7.721], [-3.146, -7.649, -7.721], [-3.146, -2.554, -7.722], [-6.291, -2.555, -7.722], [-3.145, -5.089, -5.892], [-3.146, -6.984, -5.912], [-6.29, -5.089, -5.892], [-6.291, -6.984, -5.912], [-3.145, -10.188, -5.886], [-6.291, -1.887, -5.913], [-6.29, -10.188, -5.886], [-3.146, -1.887, -5.913], [-4.718, -7.645, -4.994], [-4.718, -9.611, -4.994], [-7.864, -7.645, -4.994], [-7.864, -9.611, -4.994], [-1.573, -2.548, -4.994], [-1.573, -4.514, -4.994], [-4.718, -2.548, -4.994], [-4.718, -4.514, -4.994], [-1.573, -5.086, -3.178], [-7.864, -6.978, -3.178], [-4.718, -5.086, -3.178], [-4.718, -6.978, -3.178], [-7.864, -10.184, -3.178], [-4.718, -1.881, -3.178], [-4.718, -10.184, -3.178], [-1.573, -1.881, -3.178], [-3.145, -7.645, -2.27], [-3.145, -9.611, -2.27], [-6.291, -7.645, -2.27], [-6.291, -9.611, -2.27], [-6.291, -2.548, -2.27], [-6.291, -4.514, -2.27], [-3.145, -2.548, -2.27], [-3.145, -4.514, -2.27], [-6.291, -5.086, -0.454], [-6.291, -6.978, -0.454], [-3.145, -5.086, -0.454], [-3.145, -6.978, -0.454], [-6.291, -10.184, -0.454], [-3.145, -1.881, -0.454], [-3.145, -10.184, -0.454], [-6.291, -1.881, -0.454], [-7.864, -7.645, 0.454], [-7.864, -9.611, 0.454], [-4.718, -7.645, 0.454], [-4.718, -9.611, 0.454], [-4.718, -2.548, 0.454], [-4.718, -4.514, 0.454], [-1.573, -2.548, 0.454], [-1.573, -4.514, 0.454], [-4.718, -5.086, 2.27], [-4.718, -6.978, 2.27], [-1.573, -5.086, 2.27], [-7.864, -6.978, 2.27], [-4.718, -10.184, 2.27], [-1.573, -1.881, 2.27], [-7.864, -10.184, 2.27], [-4.718, -1.881, 2.27], [-6.291, -7.645, 3.178], [-6.291, -9.611, 3.178], [-3.145, -7.645, 3.178], [-3.145, -9.611, 3.178], [-3.145, -2.548, 3.178], [-3.145, -4.514, 3.178], [-6.291, -2.548, 3.178], [-6.291, -4.514, 3.178], [-3.145, -5.086, 4.994], [-3.145, -6.978, 4.994], [-6.291, -5.086, 4.994], [-6.291, -6.978, 4.994], [-3.145, -10.184, 4.994], [-6.291, -1.881, 4.994], [-6.291, -10.184, 4.994], [-3.145, -1.881, 4.994], [-4.718, -7.641, 5.891], [-4.718, -9.604, 5.906], [-7.863, -7.64, 5.893], [-7.864, -9.603, 5.906], [-1.572, -2.55, 5.875], [-1.573, -4.514, 5.918], [-4.718, -2.548, 5.878], [-4.718, -4.513, 5.915], [-4.717, 0.011, 7.689], [-1.572, 0.01, 7.688], [-4.717, -5.091, 7.708], [-7.862, -5.091, 7.713], [-1.573, -1.886, 7.711], [-4.719, -1.883, 7.714], [-4.718, -6.98, 7.75], [-7.863, -6.98, 7.754], [-6.29, -9.593, 8.603], [-3.146, -9.592, 8.603], [-3.142, -2.559, 8.581], [-6.296, -2.56, 8.583], [-3.148, -4.529, 8.639], [-6.287, -4.529, 8.641], [-6.288, -7.64, 8.633], [-3.147, -7.639, 8.634], [-6.281, -10.12, 10.385], [-3.152, -10.12, 10.385], [-3.143, -1.824, 10.4], [-6.301, -1.823, 10.405], [-3.147, -5.078, 10.447], [-6.286, -5.08, 10.449], [-6.281, -7.012, 10.546], [-3.155, -7.009, 10.549], [-1.573, -4.436, 11.244], [-4.716, -4.382, 11.288], [-7.862, -9.57, 11.31], [-4.717, -9.553, 11.314], [-4.721, -2.42, 11.362], [-1.578, -2.452, 11.469], [-7.862, -7.553, 11.659], [-4.716, -7.567, 11.684], [-1.556, -0.222, 13.134], [-4.724, -0.168, 13.148], [-1.564, -4.523, 13.186], [-4.722, -4.605, 13.288], [-6.323, -6.408, 13.688], [-3.111, -6.378, 13.722], [-3.146, -2.279, 13.815], [-6.271, -2.304, 13.831], [-3.139, -8.918, 14.315], [-6.286, -8.954, 14.32], [-1.582, -3.898, 15.772], [-4.73, -0.666, 15.781], [-4.691, -3.736, 15.789], [-1.536, -0.56, 15.791], [-4.75, -7.205, 15.899], [-7.828, -7.098, 15.909], [-6.358, -9.014, 17.086], [-3.214, -5.548, 17.062], [-6.343, -2.204, 17.107], [-6.211, -5.498, 17.096], [-3.062, -2.168, 17.089], [-3.076, -8.981, 17.078], [-4.773, -7.511, 18.66], [-1.65, -4.058, 18.652], [-4.74, -0.69, 18.613], [-7.811, -7.086, 18.658], [-4.618, -3.624, 18.679], [-1.533, -0.257, 18.613], [-6.218, -5.55, 20.126], [-3.067, -2.222, 20.283], [-3.073, -8.872, 20.211], [-6.347, -8.915, 20.243], [-3.214, -5.585, 20.139], [-6.341, -2.278, 20.248]]}, "structure_relaxed_in_r2scan": {"lattice_angstrom": [[-6.291, 0.0, 0.0], [-3.145, -10.195, 0.0], [-3.137, -3.466, 39.283]], "species": ["Pd", "Pd", "Pd", "Pd", "Pd", "Pd", "Pd", "Pd", "Pd", "Pd", "Ti", "Ti", "Pd", "Pd", "Ti", "Ti", "Ti", "Ti", "Ga", "Ga", "Ga", "Ga", "N", "N", "N", "N", "N", "N", "N", "N", "Al", "Al", "Al", "Al", "Ga", "Ga", "Ga", "Ga", "N", "N", "N", "N", "N", "N", "N", "N", "Al", "Al", "Al", "Al", "N", "N", "N", "N", "Ga", "Ga", "Ga", "Ga", "Al", "N", "Al", "N", "Al", "N", "Al", "N", "Ga", "N", "Ga", "N", "Ga", "N", "Ga", "N", "Al", "N", "Al", "N", "Al", "N", "Al", "N", "Ga", "N", "Ga", "N", "Ga", "N", "Ga", "N", "Al", "N", "Al", "N", "Al", "N", "Al", "N", "Ga", "N", "Ga", "N", "Ga", "N", "Ga", "N", "Al", "N", "Al", "N", "Al", "N", "Al", "N", "Ga", "N", "Ga", "N", "Ga", "N", "Ga", "N", "Al", "N", "Al", "N", "Al", "N", "Al", "N", "Ga", "N", "Ga", "N", "Ga", "N", "Ga", "N", "Al", "Al", "Al", "Al", "N", "N", "N", "N", "N", "N", "Ga", "Ga", "N", "N", "Ga", "Ga", "Al", "Al", "N", "N", "Al", "Al", "N", "N", "N", "N", "N", "N", "Ti", "Ga", "Ti", "Ti", "Ti", "Ti", "Ti", "Ti", "Pd", "Pd", "Pd", "Pd", "Pd", "Pd", "Pd", "Pd", "Pd", "Pd", "Pd", "Pd", "Ti", "Ti", "Ti", "Ti", "Ti", "Ti", "Pd", "Pd", "Pd", "Pd", "Pd", "Pd", "Ti", "Ti", "Ti", "Ti", "Ti", "Ti"], "cartesian_positions_angstrom": [[-7.872, -7.147, -17.946], [-4.717, -7.194, -17.946], [-4.718, -0.576, -17.765], [-4.725, -3.533, -17.769], [-1.577, -0.508, -17.757], [-1.572, -3.6, -17.765], [-3.171, -5.308, -16.274], [-6.273, -5.312, -16.273], [-3.126, -9.018, -16.226], [-6.314, -9.018, -16.225], [-4.718, -7.148, -15.418], [-7.867, -7.132, -15.417], [-1.569, -1.999, -15.273], [-4.714, -1.997, -15.259], [-1.571, -4.459, -14.214], [-4.716, -4.453, -14.206], [-4.721, -9.816, -14.158], [-7.866, -9.817, -14.15], [-3.139, -2.277, -13.316], [-6.292, -2.277, -13.316], [-3.147, -7.534, -13.275], [-6.294, -7.534, -13.275], [-3.142, -4.368, -13.077], [-6.292, -4.368, -13.077], [-3.15, -9.659, -13.036], [-6.291, -9.66, -13.036], [-3.146, -6.967, -11.386], [-6.291, -6.967, -11.386], [-3.144, -1.869, -11.39], [-6.291, -1.869, -11.39], [-3.144, -5.074, -11.325], [-6.291, -5.074, -11.325], [-6.292, 0.008, -11.253], [-3.145, 0.008, -11.253], [-4.718, -2.556, -10.489], [-4.719, -7.634, -10.475], [-7.864, -7.634, -10.475], [-1.572, -2.556, -10.487], [-4.718, -4.511, -10.42], [-1.572, -4.511, -10.419], [-7.864, -9.596, -10.385], [-4.718, -9.596, -10.384], [-4.718, -1.886, -8.653], [-1.573, -1.886, -8.652], [-7.864, -6.98, -8.64], [-4.718, -6.979, -8.64], [-7.863, -5.086, -8.614], [-4.718, -5.086, -8.614], [-4.718, 0.011, -8.592], [-1.573, 0.012, -8.592], [-6.291, -4.51, -7.709], [-3.146, -4.51, -7.709], [-3.145, -9.608, -7.695], [-6.291, -9.608, -7.695], [-6.291, -7.644, -7.729], [-3.146, -7.644, -7.729], [-3.146, -2.549, -7.734], [-6.291, -2.549, -7.734], [-3.145, -5.09, -5.9], [-3.145, -6.985, -5.904], [-6.291, -5.09, -5.9], [-6.291, -6.985, -5.904], [-3.145, -10.189, -5.893], [-6.291, -1.889, -5.908], [-6.291, -10.189, -5.893], [-3.145, -1.889, -5.908], [-4.718, -7.645, -4.994], [-4.718, -9.611, -4.994], [-7.864, -7.645, -4.994], [-7.864, -9.611, -4.994], [-1.573, -2.548, -4.994], [-1.573, -4.514, -4.994], [-4.718, -2.548, -4.994], [-4.718, -4.514, -4.994], [-1.573, -5.086, -3.178], [-7.864, -6.978, -3.178], [-4.718, -5.086, -3.178], [-4.718, -6.978, -3.178], [-7.864, -10.184, -3.178], [-4.718, -1.881, -3.178], [-4.718, -10.184, -3.178], [-1.573, -1.881, -3.178], [-3.145, -7.645, -2.27], [-3.145, -9.611, -2.27], [-6.291, -7.645, -2.27], [-6.291, -9.611, -2.27], [-6.291, -2.548, -2.27], [-6.291, -4.514, -2.27], [-3.145, -2.548, -2.27], [-3.145, -4.514, -2.27], [-6.291, -5.086, -0.454], [-6.291, -6.978, -0.454], [-3.145, -5.086, -0.454], [-3.145, -6.978, -0.454], [-6.291, -10.184, -0.454], [-3.145, -1.881, -0.454], [-3.145, -10.184, -0.454], [-6.291, -1.881, -0.454], [-7.864, -7.645, 0.454], [-7.864, -9.611, 0.454], [-4.718, -7.645, 0.454], [-4.718, -9.611, 0.454], [-4.718, -2.548, 0.454], [-4.718, -4.514, 0.454], [-1.573, -2.548, 0.454], [-1.573, -4.514, 0.454], [-4.718, -5.086, 2.27], [-4.718, -6.978, 2.27], [-1.573, -5.086, 2.27], [-7.864, -6.978, 2.27], [-4.718, -10.184, 2.27], [-1.573, -1.881, 2.27], [-7.864, -10.184, 2.27], [-4.718, -1.881, 2.27], [-6.291, -7.645, 3.178], [-6.291, -9.611, 3.178], [-3.145, -7.645, 3.178], [-3.145, -9.611, 3.178], [-3.145, -2.548, 3.178], [-3.145, -4.514, 3.178], [-6.291, -2.548, 3.178], [-6.291, -4.514, 3.178], [-3.145, -5.086, 4.994], [-3.145, -6.978, 4.994], [-6.291, -5.086, 4.994], [-6.291, -6.978, 4.994], [-3.145, -10.184, 4.994], [-6.291, -1.881, 4.994], [-6.291, -10.184, 4.994], [-3.145, -1.881, 4.994], [-4.718, -7.64, 5.909], [-4.718, -9.603, 5.894], [-7.864, -7.64, 5.91], [-7.864, -9.602, 5.894], [-1.573, -2.551, 5.892], [-1.573, -4.513, 5.904], [-4.718, -2.549, 5.894], [-4.718, -4.511, 5.902], [-4.718, 0.016, 7.701], [-1.573, 0.016, 7.7], [-4.718, -5.084, 7.718], [-7.863, -5.085, 7.723], [-1.573, -1.882, 7.702], [-4.718, -1.88, 7.704], [-4.718, -6.976, 7.739], [-7.863, -6.977, 7.74], [-6.29, -9.586, 8.592], [-3.146, -9.586, 8.592], [-3.142, -2.553, 8.608], [-6.295, -2.554, 8.606], [-3.147, -4.517, 8.624], [-6.289, -4.517, 8.624], [-6.29, -7.634, 8.654], [-3.146, -7.634, 8.655], [-6.281, -10.118, 10.398], [-3.157, -10.117, 10.398], [-3.131, -1.82, 10.392], [-6.306, -1.82, 10.388], [-3.147, -5.05, 10.461], [-6.288, -5.05, 10.461], [-6.284, -6.976, 10.512], [-3.152, -6.976, 10.512], [-1.572, -4.418, 11.254], [-4.717, -4.358, 11.264], [-7.864, -9.513, 11.268], [-4.719, -9.504, 11.282], [-4.722, -2.386, 11.365], [-1.573, -2.415, 11.523], [-7.864, -7.511, 11.638], [-4.721, -7.516, 11.643], [-1.577, -0.083, 13.126], [-4.715, -0.109, 13.094], [-1.573, -4.532, 13.205], [-4.717, -4.538, 13.277], [-6.301, -6.386, 13.67], [-3.138, -6.388, 13.668], [-3.117, -2.243, 13.806], [-6.319, -2.235, 13.786], [-3.104, -8.901, 14.363], [-6.33, -8.895, 14.371], [-1.559, -3.846, 15.778], [-4.719, -0.644, 15.772], [-4.739, -3.726, 15.769], [-1.574, -0.529, 15.797], [-4.711, -7.112, 15.9], [-7.865, -7.03, 15.92], [-6.34, -8.943, 17.077], [-3.2, -5.45, 17.106], [-6.343, -2.135, 17.102], [-6.24, -5.467, 17.122], [-3.099, -2.15, 17.078], [-3.094, -8.95, 17.074], [-4.698, -7.433, 18.648], [-1.558, -3.984, 18.664], [-4.702, -0.654, 18.582], [-7.885, -7.063, 18.672], [-4.724, -3.601, 18.65], [-1.582, -0.204, 18.584], [-6.236, -5.52, 20.154], [-3.106, -2.236, 20.223], [-3.105, -8.833, 20.216], [-6.32, -8.82, 20.217], [-3.192, -5.516, 20.155], [-6.317, -2.228, 20.231]]}}], "notes_on_the_results": {"notes": ["the search could add or remove atoms at the chemical potentials given, as if from a reservoir, and the interface energy includes what that gained; had the two crystals been their only source, with pure elements left over or the alloy's proportions shifted, the same cells would give 1.16 J/m², or less if those elements reacted in turn"]}, "run_times": ["structure search with the learned potential PET-MAD (204 atoms): 1,166 s on 16 vCPUs (AMD EPYC).", "r²SCAN relaxation in our DFT code (204 atoms): 571 s on 16 vCPUs (AMD EPYC).", "r²SCAN single point in our DFT code (204 atoms): 1,716 s on 16 vCPUs (AMD EPYC)."]}